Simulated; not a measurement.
{"formula": "Gd2Mo3O12", "space_group": "P-42_1m", "property": "core-level binding energy in X-ray photoemission", "of": {"line": "Mo 3d5/2"}, "method": {"name": "HSE06 without the valence electrons' spin–orbit coupling, with a core electron taken out of one atom in a supercell of 68 atoms, and the valence electrons relaxed (ΔSCF)", "program": "dft", "known_error": "In our tests without moments, this calculation in HSE06 put 15 measured lines of elements past Ti too low by 0.4 to 2.8 eV, so only differences between one element's crystals should be set against measurements."}, "notes": ["The spins were started in the crystal's antiferromagnetic order.", "Counted from the valence band's top, an energy tells as much of that top as of the atom's charge, and a spectrum that is counted from the Fermi level would lie higher.", "The sites of Mo are numbered as the structure lists them, and a value without a site is the mean over its atoms.", "The energies are the calculation's own, with no measured line to set their scale. In the supercell, the DFT code's search for a lower state of the electrons was off. Satellites, vibrations and surfaces are left out.", "The remaining notes are on the crystal's structure and ground state.", "A real form can lie above another if it is made at high pressure or temperature. DFT can also misrank two forms, as r²SCAN puts rutile above anatase, and hcp Co above bcc.", "In a wide-gap oxide of Ti, V, Nb, Ta, Mo or W, the gap in r²SCAN is typically 0 to 15% below the measured edge of absorption, by our tests.", "r²SCAN can choose the wrong magnetic order, or give one to a crystal that really has none."], "caution": "The crystal's structure or ground state is in some doubt; see the notes after the results.", "values": {"binding_energy_from_the_valence_band_top_eV": 228.19, "binding_energy_from_the_valence_band_top_by_site_eV": {"Mo1": 227.99, "Mo2": 228.29}, "counted_from": "the valence band's top"}, "structure": {"cell": {"a": 7.437, "c": 10.67}, "sites": [["Gd", "4e", 0.1875, 0.6875, 0.2615], ["Mo", "2a", 0, 0, 0], ["Mo", "4e", 0.2076, 0.7076, 0.6445], ["O", "4e", 0.1952, 0.6952, 0.4807], ["O", "4e", 0.3726, 0.8726, 0.6899], ["O", "8f", 0.0019, 0.2255, 0.7038], ["O", "8f", 0.0404, 0.8113, 0.0958]], "relaxed_in": "r²SCAN", "starting_structure": "a calculated one from the Materials Project"}, "ground_state": {"method": "r²SCAN", "program": "dft", "energy_above_hull_meV_per_atom": 10, "magnetic_order": "antiferromagnetic", "kind_of_order_is_decided_in_this_method": false}, "notes_on_the_results": {"notes": ["The same calculation in plain r²SCAN gives a mean of 230.01 eV. Part of that difference is the core's own, and alike in all of the element's crystals.", "The hole leaves the supercell charged. The DFT code adds 0.54 eV for its periodic images, with the electrons' permittivity of 3.5 to 3.7 that it gives in PBEsol+U.", "The remaining notes are on the crystal's structure and ground state.", "The crystal lies 10 meV per atom above another structure of this formula, a measured one (COD 4002087) in space group C2/c.", "The magnetic order is undecided, since the lowest states are too close to rank with confidence."]}, "run_times": {"this_property": ["HSE06 single point (34 atoms, 8 k-points, spin-polarised): 1.9 min on 16 vCPUs (Intel Xeon).", "PBEsol+U DFPT permittivity and Born charges with their ground state (34 atoms, 3×3×3 k-mesh, 4×4×4 k-mesh for the field's response in a reduced basis, spin-polarised): 9.1 min on 16 vCPUs (AMD EPYC).", "pydefect, image-charge correction: 2 s on 4 vCPUs (Intel Xeon).", "HSE06 ΔSCF core-level binding energy from a ground state and a core-hole run, 2 runs (68 atoms, 4 k-points, spin-polarised): 51 to 61 min each on 32 vCPUs (AMD EPYC).", "r²SCAN single point (34 atoms, 8 k-points, spin-polarised): 20 s on 4 vCPUs (AMD EPYC).", "r²SCAN ΔSCF core-level binding energy from a ground state and a core-hole run, 2 runs (68 atoms, 4 k-points, spin-polarised): 87 s to 1.8 min each on 16 vCPUs (AMD EPYC).", "Together these used 63 vCPU-hours."]}}